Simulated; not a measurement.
{"formula": "PdAlO2", "space_group": "R-3m", "property": "Bader charges", "method": {"name": "r²SCAN, with Bader's analysis of the density", "program": "our DFT code", "known_error": "In our tests on over 100 crystals, our DFT code's and VASP's mean charges of an element differed by 0.01 e in the median, and by about 0.3 e at most, in perchlorates, where our DFT code's match a calculation with all the electrons."}, "notes": ["A Bader charge is not an oxidation state: in a salt it's usually smaller, and in an alloy it also counts how the atoms share the space.", "Our own script averages the atoms' charges, and gives any maximum of the density on a bond between two like atoms of a non-metal or metalloid to those atoms.", "Electrons between the atoms, as in an electride, count as an atom's unless the density has a maximum there."], "structure": {"cell": {"a": 2.83, "c": 17.925}, "sites": [["Pd", "3a", 0, 0, 0], ["Al", "3b", 0, 0, 0.5], ["O", "6c", 0, 0, 0.1131]], "relaxed_in": "r²SCAN", "starting_structure": "a calculated one from the Alexandria database"}, "values": {"mean_charges_e": {"Pd": 0.46, "Al": 2.59, "O": -1.52}, "mean_basin_volumes_Å3": {"Pd": 15.8, "Al": 3.1, "O": 11.3}}, "ground_state": {"method": "r²SCAN", "program": "our DFT code", "energy_above_hull_meV_per_atom": 0, "magnetic_order": "none"}, "run_times": {"this_property": ["Our DFT code, r²SCAN single point with Bader charges (4 atoms, 5,776 k-points): 18 s on 4 vCPUs (AMD EPYC)."]}}